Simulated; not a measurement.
{"material": "amorphous SiO₂/largely crystalline HfO₂ with an oxide layer of 75% Ge and 25% Ta", "family": "dipole layers between amorphous silica and largely crystalline hafnia", "design": {"dopant": "Ta", "codopant": "Ge", "share": 75}, "added_cations_1e14_per_cm2": {"Ge": 5.44, "Ta": 1.81}, "method": "Learned potentials made this structure. NEP89 quenched the two films, and PET-MAD relaxed them, and then, with every mass set to 25 u, melted the middle of the stack at 5000 K, held it at 3200 K for 4.5 ps, cooled it to 1400 K in 9 ps and then to 100 K, and relaxed it. r²SCAN at 500 eV (PAW, Γ point, dipole correction) then relaxed it for up to 12 steps, towards 0.12 eV/Å. Atoms tagged 0 stayed where the potentials put them, and those tagged 2 moved as one body. The undoped stacks' and crystalline oxides' values were calculated beforehand in the DFT code, with the same PAW files. A threshold shift is the vacuum step of a blank, which is the same stack with a layer of HfO₂, less this stack's.", "check_against_measurements": "This method missed its check: for six elements, differences between mean shifts were 0.32 V off, where 0.25 was allowed and predicting no change gives 0.44. That supports a large change's direction, and not its size. The other quantities are unchecked. No measured shift was compared for Ge.", "limits": "There is no silicon channel, gate metal or fixed charge, and the layer was put at the interface by hand. The potentials have no explicit long-range electrostatics. PET-MAD's energies favour large dipoles more than r²SCAN's do, so it probably exaggerates differences between layers. The slab's free faces can set its gap. The melt's height is fixed by an assumed volume for each oxide, which the added thickness mostly repeats.", "note": "This is one small glass. Its step scatters from glass to glass by 0.6 to 1.2 V, depending on the layer, so only the mean of many is a prediction. A state's shares are as the DFT code divides it among the atoms, and another division would give other shares.", "zero_of_the_shifts": "The blank only adds HfO₂ to HfO₂, which should shift nothing, yet its vacuum step lies 0.26 ± 0.05 V from that of the stack with no layer, for an unknown cause. So the zero of these shifts is unsure by about that much, and those from the blank were mostly more negative than the measured ones. This layer's mean shift is negative from the blank and positive from the stack with no layer, so the calculation doesn't show which way it moves a threshold.", "threshold_shift_of_all_cells_V": {"mean": -0.209, "standard_error": 0.072, "cells": 126, "mean_from_the_stack_with_no_layer": 0.06}, "r2SCAN": {"vacuum_step_hafnia_less_silica_eV": -1.047, "slab_gap_eV": 3.937, "highest_filled_state_shares": {"O": 0.96, "Si": 0.0, "Hf": 0.02, "Ge": 0.02, "Ta": 0.0}, "lowest_empty_state_shares": {"O": 0.55, "Si": 0.01, "Hf": 0.18, "Ge": 0.23, "Ta": 0.04}, "threshold_shift_V": 0.313, "largest_force_left_eV_per_angstrom": 0.06, "dopants": {"Ge": {"effective_coordination_number": 4.1, "oxygen_bond_angstrom": 1.776, "share_of_its_oxygens_on_Si": 0.18, "share_of_its_oxygens_on_Hf": 0.59}, "Ta": {"effective_coordination_number": 4.85, "oxygen_bond_angstrom": 1.92, "share_of_its_oxygens_on_Si": 0.22, "share_of_its_oxygens_on_Hf": 0.44}}, "Si_O_Si_bridges": 45, "oxygens_on_one_Si": 6, "O_O_bonds": 0}, "structure_from_the_learned_potentials": {"cell_angstrom": [10.5, 10.5, 30.0], "elements": "O O Si O O O O O O O Si O O O Si Si O O Si Si O O Si Si O O Si O Si Si O Si Si Si Si Si O Si Si O Si O Si O O O O O Si O O O O O O Si O O O O O O O Si O O Si O O O O O O Hf Hf Hf O O O Hf O O O O O Hf O O O Hf Hf Hf O O O Hf O O O O O Hf O O O O O O O Hf O O O O Hf O Hf O O Hf Hf O O O Hf O O O O O Hf O Hf Hf Hf Hf O Hf O O O Hf O Hf O O O Ge Ge O O O Ta O O O Ta O Ge O Ge O O O O O O Ge Ge", "tags": "1010001011010010111101101000001110001111111110101111000010000010000101112211222121112211111212222121121221212212111112122111222222211112111222211111111111111111111111111", "positions_angstrom": [[8.352, 8.789, 10.297], [10.096, 2.97, 6.396], [0.964, 9.672, 11.583], [10.276, 7.886, 8.519], [8.275, 9.634, 7.876], [0.673, 5.413, 7.638], [8.187, 4.777, 10.759], [6.567, 9.819, 5.731], [1.122, 6.298, 10.077], [1.045, 2.881, 13.571], [7.968, 6.648, 6.745], [3.957, 7.486, 17.045], [10.433, 0.871, 7.941], [6.603, 4.826, 8.737], [6.203, 7.34, 12.22], [10.237, 1.318, 6.386], [4.834, 3.697, 13.435], [8.978, 8.978, 15.516], [7.922, 1.553, 12.002], [2.245, 5.552, 10.975], [8.426, 7.992, 5.889], [3.831, 2.238, 11.47], [5.177, 2.938, 12.052], [3.906, 7.888, 8.295], [3.448, 6.59, 11.245], [9.047, 0.356, 5.762], [1.273, 0.52, 8.772], [5.052, 3.951, 6.915], [8.095, 9.594, 6.263], [8.754, 8.41, 8.828], [5.655, 4.086, 11.029], [3.686, 8.194, 11.256], [3.168, 2.681, 10.047], [2.573, 0.771, 6.232], [4.541, 2.48, 7.366], [5.128, 10.182, 6.396], [2.399, 8.972, 11.862], [0.483, 4.205, 12.824], [8.629, 8.968, 11.861], [7.637, 7.971, 12.653], [6.675, 5.106, 10.317], [3.154, 4.029, 17.518], [5.441, 4.98, 14.207], [2.74, 4.238, 10.171], [1.679, 5.218, 12.454], [2.347, 10.496, 7.667], [6.359, 1.854, 12.248], [4.578, 6.407, 8.146], [9.176, 3.57, 10.347], [10.41, 3.77, 11.369], [6.347, 6.616, 10.773], [8.422, 2.132, 10.56], [7.896, 7.128, 8.314], [5.435, 1.147, 7.078], [3.135, 2.264, 6.57], [9.962, 4.317, 7.358], [8.199, 10.478, 12.229], [4.354, 2.448, 8.973], [2.32, 7.533, 8.056], [6.473, 6.124, 6.388], [8.878, 5.3, 6.635], [1.109, 0.936, 5.551], [3.997, 8.623, 9.729], [0.96, 6.769, 8.532], [9.624, 3.639, 8.805], [4.681, 8.892, 7.281], [5.628, 5.337, 7.539], [1.888, 1.814, 9.566], [3.78, 10.468, 5.472], [10.221, 8.713, 12.049], [10.0, 4.92, 13.949], [0.898, 9.992, 9.979], [5.79, 5.65, 22.517], [7.044, 2.148, 24.099], [5.878, 5.811, 20.486], [8.989, 3.973, 19.114], [8.513, 5.653, 22.704], [5.79, 2.149, 22.517], [5.752, 0.4, 24.473], [3.263, 7.663, 19.176], [5.751, 7.405, 24.473], [6.066, 3.513, 17.328], [2.018, 6.366, 18.265], [10.116, 6.873, 16.361], [0.498, 3.901, 24.465], [9.629, 7.401, 22.992], [2.271, 9.473, 19.306], [9.805, 7.417, 20.853], [4.609, 7.498, 20.806], [3.549, 0.533, 18.571], [8.498, 0.844, 19.326], [7.047, 9.147, 24.099], [6.499, 9.557, 15.887], [3.265, 2.152, 22.713], [5.793, 9.146, 22.515], [9.627, 3.901, 22.991], [0.498, 0.4, 24.466], [9.94, 0.95, 15.118], [8.514, 9.15, 22.705], [1.87, 7.362, 20.663], [1.691, 5.603, 15.535], [4.377, 7.404, 23.003], [9.832, 2.236, 18.59], [8.194, 7.399, 24.522], [2.939, 3.901, 24.525], [7.689, 2.677, 19.986], [5.751, 3.903, 24.474], [9.892, 4.154, 20.865], [8.192, 3.901, 24.517], [1.79, 9.15, 24.098], [7.452, 5.355, 19.339], [0.497, 7.401, 24.466], [4.436, 0.985, 16.805], [9.868, 0.101, 20.629], [8.543, 7.173, 19.284], [7.145, 7.436, 20.771], [0.312, 1.37, 16.992], [0.541, 5.645, 22.509], [4.77, 9.146, 18.706], [1.791, 5.649, 24.097], [7.046, 5.651, 24.098], [2.255, 4.238, 20.232], [4.577, 0.309, 20.74], [4.999, 3.933, 20.831], [9.628, 0.402, 22.993], [3.262, 9.153, 22.713], [2.938, 0.402, 24.528], [3.263, 5.652, 22.711], [0.537, 2.149, 22.511], [8.194, 0.4, 24.52], [4.379, 0.402, 23.004], [6.756, 6.473, 16.995], [5.884, 8.252, 17.142], [0.583, 9.016, 20.333], [6.038, 9.175, 20.4], [4.379, 3.903, 23.002], [4.226, 2.341, 19.212], [5.845, 1.971, 20.439], [7.169, 0.268, 20.788], [0.54, 9.146, 22.511], [8.511, 2.15, 22.704], [1.792, 2.15, 24.097], [2.937, 7.401, 24.526], [0.856, 5.605, 20.39], [8.702, 4.482, 16.915], [1.915, 1.383, 18.083], [0.777, 0.516, 12.45], [10.252, 8.608, 16.715], [5.987, 1.753, 16.942], [4.468, 5.66, 19.012], [8.949, 0.269, 17.418], [7.238, 1.532, 15.706], [3.092, 5.72, 16.73], [6.885, 4.579, 14.84], [0.968, 9.815, 16.658], [7.259, 8.686, 18.631], [10.36, 5.038, 15.796], [6.468, 1.022, 18.502], [8.07, 10.446, 15.869], [4.464, 5.381, 15.414], [7.007, 4.798, 16.556], [10.012, 8.508, 18.549], [10.018, 5.715, 18.861], [0.431, 3.348, 16.334], [8.891, 2.268, 13.078], [5.715, 6.261, 13.288], [5.038, 8.472, 12.109], [10.421, 1.54, 13.573], [3.641, 4.019, 19.237]]}, "structure_after_r2SCAN": {"cell_angstrom": [10.5, 10.5, 30.0], "elements": "O O Si O O O O O O O Si O O O Si Si O O Si Si O O Si Si O O Si O Si Si O Si Si Si Si Si O Si Si O Si O Si O O O O O Si O O O O O O Si O O O O O O O Si O O Si O O O O O O Hf Hf Hf O O O Hf O O O O O Hf O O O Hf Hf Hf O O O Hf O O O O O Hf O O O O O O O Hf O O O O Hf O Hf O O Hf Hf O O O Hf O O O O O Hf O Hf Hf Hf Hf O Hf O O O Hf O Hf O O O Ge Ge O O O Ta O O O Ta O Ge O Ge O O O O O O Ge Ge", "tags": "1010001011010010111101101000001110001111111110101111000010000010000101112211222121112211111212222121121221212212111112122111222222211112111222211111111111111111111111111", "positions_angstrom": [[8.349, 8.781, 10.297], [10.096, 2.97, 6.396], [1.009, 9.595, 11.558], [10.276, 7.886, 8.519], [8.275, 9.634, 7.876], [0.673, 5.413, 7.638], [8.199, 4.71, 10.766], [6.567, 9.819, 5.731], [1.138, 6.276, 10.075], [1.165, 2.777, 13.531], [7.968, 6.648, 6.745], [4.419, 7.297, 17.247], [10.433, 0.871, 7.941], [6.603, 4.826, 8.737], [6.271, 7.233, 12.276], [10.237, 1.318, 6.386], [5.056, 3.581, 13.502], [9.428, 8.788, 15.703], [8.035, 1.477, 12.054], [2.268, 5.514, 10.958], [8.426, 7.992, 5.889], [3.889, 2.212, 11.494], [5.268, 2.869, 12.067], [3.906, 7.888, 8.295], [3.496, 6.522, 11.191], [9.047, 0.356, 5.762], [1.273, 0.52, 8.772], [5.052, 3.951, 6.915], [8.095, 9.594, 6.263], [8.754, 8.41, 8.828], [5.682, 4.028, 11.03], [3.747, 8.118, 11.261], [3.196, 2.646, 10.076], [2.573, 0.771, 6.232], [4.541, 2.48, 7.366], [5.128, 10.182, 6.396], [2.444, 8.894, 11.834], [0.597, 4.141, 12.87], [8.679, 8.897, 11.857], [7.702, 7.9, 12.662], [6.693, 5.054, 10.322], [3.624, 3.868, 17.722], [5.739, 4.816, 14.295], [2.739, 4.192, 10.166], [1.764, 5.168, 12.455], [2.347, 10.496, 7.667], [6.461, 1.781, 12.211], [4.578, 6.407, 8.146], [9.234, 3.538, 10.371], [10.43, 3.781, 11.432], [6.382, 6.556, 10.807], [8.569, 2.069, 10.627], [7.896, 7.128, 8.314], [5.435, 1.147, 7.078], [3.135, 2.264, 6.57], [9.962, 4.317, 7.358], [8.289, 10.4, 12.269], [4.354, 2.448, 8.973], [2.32, 7.533, 8.056], [6.473, 6.124, 6.388], [8.878, 5.3, 6.635], [1.109, 0.936, 5.551], [4.062, 8.589, 9.744], [0.96, 6.769, 8.532], [9.624, 3.639, 8.805], [4.681, 8.892, 7.281], [5.628, 5.337, 7.539], [1.907, 1.785, 9.595], [3.78, 10.468, 5.472], [10.27, 8.616, 11.996], [10.27, 4.845, 14.117], [0.921, 9.964, 9.964], [6.356, 5.461, 22.709], [7.611, 1.959, 24.291], [6.419, 5.638, 20.676], [9.492, 3.8, 19.296], [9.08, 5.463, 22.896], [6.357, 1.96, 22.709], [6.319, 0.21, 24.666], [3.786, 7.482, 19.377], [6.318, 7.216, 24.665], [6.521, 3.341, 17.464], [2.507, 6.175, 18.507], [10.534, 6.699, 16.594], [1.064, 3.712, 24.657], [10.196, 7.211, 23.184], [2.779, 9.294, 19.491], [10.357, 7.223, 21.037], [5.159, 7.323, 20.993], [4.024, 0.362, 18.745], [9.046, 0.679, 19.51], [7.614, 8.958, 24.291], [6.991, 9.424, 16.098], [3.832, 1.962, 22.905], [6.36, 8.956, 22.707], [10.194, 3.711, 23.183], [1.065, 0.211, 24.658], [10.256, 0.797, 15.21], [9.081, 8.96, 22.897], [2.411, 7.188, 20.867], [2.1, 5.456, 15.737], [4.944, 7.214, 23.195], [10.345, 2.084, 18.718], [8.761, 7.209, 24.714], [3.506, 3.711, 24.717], [8.228, 2.498, 20.193], [6.318, 3.714, 24.666], [10.426, 3.974, 21.033], [8.759, 3.711, 24.709], [2.356, 8.96, 24.291], [7.968, 5.199, 19.496], [1.064, 7.211, 24.658], [4.921, 0.802, 17.006], [10.422, -0.059, 20.815], [9.086, 6.994, 19.473], [7.7, 7.259, 20.972], [0.793, 1.207, 17.106], [1.107, 5.455, 22.701], [5.277, 8.97, 18.882], [2.358, 5.459, 24.289], [7.613, 5.461, 24.29], [2.799, 4.068, 20.444], [5.127, 0.118, 20.938], [5.557, 3.748, 21.014], [10.195, 0.212, 23.185], [3.829, 8.964, 22.905], [3.505, 0.212, 24.72], [3.83, 5.463, 22.903], [1.104, 1.959, 22.703], [8.761, 0.21, 24.712], [4.945, 0.212, 23.196], [7.153, 6.27, 17.036], [6.376, 8.072, 17.299], [1.116, 8.837, 20.535], [6.57, 8.987, 20.577], [4.946, 3.714, 23.194], [4.724, 2.153, 19.415], [6.379, 1.783, 20.628], [7.716, 0.071, 20.946], [1.106, 8.956, 22.703], [9.077, 1.96, 22.897], [2.358, 1.961, 24.289], [3.504, 7.211, 24.718], [1.393, 5.427, 20.565], [9.116, 4.316, 17.021], [2.387, 1.188, 18.209], [0.832, 0.411, 12.464], [10.721, 8.443, 16.883], [6.471, 1.572, 17.128], [4.992, 5.486, 19.222], [9.456, 0.097, 17.59], [7.716, 1.381, 15.899], [3.522, 5.552, 16.921], [7.198, 4.39, 14.891], [1.429, 9.658, 16.735], [7.746, 8.432, 18.786], [10.766, 4.884, 15.941], [6.998, 0.874, 18.689], [8.576, 10.304, 16.023], [4.835, 5.199, 15.559], [7.421, 4.601, 16.612], [10.529, 8.36, 18.741], [10.536, 5.519, 19.029], [0.858, 3.169, 16.402], [8.987, 2.137, 13.19], [5.923, 6.114, 13.364], [5.064, 8.328, 12.189], [10.546, 1.436, 13.629], [4.173, 3.845, 19.425]]}, "run_times": ["melt and quench of 2 cells with the learned potential PET-MAD, 64 runs (169 atoms): 2,138 to 6,758 s each on 4 vCPUs (AMD EPYC, Intel Xeon).", "r²SCAN relaxation, 127 runs (169 atoms): 109 to 902 s each on 16 vCPUs (AMD EPYC, Intel Xeon).", "HSE06 single point, 4 runs (169 atoms): 449 to 876 s each on 16 vCPUs (AMD EPYC, Intel Xeon)."]}